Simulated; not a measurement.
{"formula": "Ba2Cu2US5", "space_group": "C2/m", "property": "electric field gradients and quadrupole couplings", "method": {"name": "r²SCAN", "program": "dft", "known_error": "In our tests on 74 crystals, none a known magnet or with a U, 83 quadrupole couplings lay typically 10% from the measured ones, but small ones can be far off, and in four salts with nearly degenerate d orbitals Fe's Mössbauer splittings were mostly 1.6 to 3 times too large."}, "notes": ["The gradients are for atoms at rest. Vzz is the tensor's principal value of largest size. A coupling is the size of eQVzz/h, for the isotope's tabulated quadrupole moment Q (Stone, IAEA, INDC(NDS)-0833, 2021). A site's number counts its element's sites in the structure's order.", "Spin–orbit coupling is left out, which can move the gradients at and beside U. In our tests it moved some heavy elements' by next to nothing, and Bi's in Bi₂Se₃ by over half.", "The gradients are those of the magnetic state, whose order, uneven filling of the orbitals or slight distortion can give a site a gradient or an asymmetry that the structure's symmetry forbids. Where it makes a site's atoms differ, the largest is given. An NQR line leaves out the hyperfine field of that order, which would split it.", "The remaining notes are on the crystal's structure and ground state.", "A partly filled 5f shell has several states in r²SCAN, and a calculation can end in one that is up to 0.1 eV per atom above the lowest, with another gap and another ranking of the magnetic orders.", "The ground state's moments on uranium are the spins alone, without the orbital moments that spin–orbit coupling brings. The real moments on uranium, and their order, may be quite different, or they may vanish.", "r²SCAN puts the filled 5f levels of uranium too high and the empty ones too low, so the real gap may be much wider than r²SCAN's.", "r²SCAN can choose the wrong magnetic order, or give one to a crystal that really has none."], "caution": "Some of these results are doubtful; see the notes after them.", "structure": {"cell": {"a": 13.632, "b": 4.087, "c": 9.367, "beta": 115.99}, "sites": [["Ba", "4i", 0.1765, 0, 0.6991], ["Cu", "4i", 0.4474, 0, 0.7022], ["U", "2a", 0, 0, 0], ["S", "2d", 0, 0.5, 0.5], ["S", "4i", 0.1433, 0, 0.3071], ["S", "4i", 0.3888, 0, 0.0653]], "relaxed_in": "r²SCAN", "starting_structure": "a calculated one from the Materials Project"}, "values": {"sites": {"Ba": {"Vzz_1e21_V_per_m2": -5.59, "asymmetry": 0.84, "isotope": "137Ba", "quadrupole_coupling_size_MHz": 31.9, "highest_NQR_line_MHz": 17.7}, "Cu": {"Vzz_1e21_V_per_m2": 2.2, "asymmetry": 0.51, "Vzz_axis": "towards a neighbouring S", "isotope": "63Cu", "quadrupole_coupling_size_MHz": 11.7, "highest_NQR_line_MHz": 6.09}, "U": {"Vzz_1e21_V_per_m2": null}, "S1": {"Vzz_1e21_V_per_m2": 7.57, "asymmetry": 0.31, "isotope": "33S", "quadrupole_coupling_size_MHz": 12.7, "highest_NQR_line_MHz": 6.46}, "S2": {"Vzz_1e21_V_per_m2": 5.15, "asymmetry": 0.69, "isotope": "33S", "quadrupole_coupling_size_MHz": 8.64, "highest_NQR_line_MHz": 4.66}, "S3": {"Vzz_1e21_V_per_m2": 4.08, "asymmetry": 0.03, "isotope": "33S", "quadrupole_coupling_size_MHz": 6.84, "highest_NQR_line_MHz": 3.42}}}, "ground_state": {"method": "r²SCAN", "program": "dft", "energy_above_hull_meV_per_atom": 0, "magnetic_order": "ferromagnetic", "kind_of_order_is_decided_in_this_method": false}, "notes_on_the_results": {"notes": ["In 10²¹ V/m², Vzz comes out as +11.8 (asymmetry 0.23) at U. That isn't given as a value, since the f shell may be partly filled, and this calculation can't be relied on for which of its orbitals are filled.", "By Löwdin's projections, Cu's d orbitals hold 9.75 electrons, and dxy + dx²−y² − (dxz + dyz)/2 − dz² is +0.02, with z along the axis of Vzz. These counts move charge from anions to cations, so they compare only between sites with like neighbours, and to about 0.03 electron. A positive imbalance makes Vzz more positive, but uneven p orbitals, which aren't counted, often outweigh it.", "Where the asymmetry is near 1, Vzz's sign and axis say little.", "The remaining notes are on the crystal's structure and ground state.", "The magnetic order is undecided, since the lowest states are too close to rank with confidence.", "The magnetic order is in doubt, since the runs that ranked the orders may have filled the orbitals differently."]}, "run_times": {"this_property": ["r²SCAN single point with electric field gradients (10 atoms, 189 k-points, spin-polarised): 42 s on 16 vCPUs (AMD EPYC).", "r²SCAN single point (10 atoms, 189 k-points, spin-polarised): 40 s on 16 vCPUs (AMD EPYC).", "Together these used 22 vCPU-minutes."]}}